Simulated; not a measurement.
{"material": "amorphous Si₀.₈Ga₀.₂O₁.₉ on monolayer WS₂", "family": "amorphous insulators on monolayer channels", "design": {"channel": "WS2", "host": "Si", "guest": "Ga", "share": 0.2, "nitrogen": 0}, "what": "one periodic stack of amorphous Si₀.₈Ga₀.₂O₁.₉ and monolayer WS₂, with two interfaces", "formula": "Ga8W12H8O80S24Si32", "method": "A stack is periodic, with one perfect trigonal prismatic sheet of 12 formula units between the two faces of a film of the insulator. The film was melted and quenched alone by the learned potential PET-MAD, with every mass set to 25 u, and four hydrogens on each face, which extra anions balance (two H₂O in an oxide). Restraints kept it within 21 Å, the anions apart, and each hydrogen on an anion near its face. That potential, with D3's dispersion, laid the sheet on the film and set the stack's height. Then r²SCAN+rVV10 relaxed its atoms for up to about eight steps at Γ, and r²SCAN at one other k-point lined up the sheet and the film's middle by the potentials at their atoms. The insulator's edges are medians over 6 cells of the glass alone, which PET-MAD quenched and r²SCAN relaxed. They are from PBE0 with 1/ε∞ of exact exchange, in one snapshot of PET-MAD's zero-point and 300 K vibrations. The sheet is cut from the 2H crystal, as r²SCAN+rVV10 relaxes that. Its edges are the free sheet's in HSE06, each moved as spin–orbit coupling moves r²SCAN's. The code is our DFT code, but for the crystal, the spin–orbit shifts and the glass's ε∞, which are VASP's.", "check_against_measurements": {"summary": "This method failed its check, against 20 barriers for holes by photoemission on MoS₂ and WS₂ of one or more layers. A change of insulator was 1.31 eV off (root mean square), where 0.5 was allowed and predicting no change gives 1.28. The values were 1.0 eV off, and the worst, one each of TiO₂ and ZnO, 2.5 eV. Three changes of channel on silica were 0.95 eV off, against 0.57. Six conduction edges by internal photoemission were from 0.4 eV too low to 1.4 eV too high. These figures are from before hydrogen was tethered to the anions in the melt. The channel's gap, which the barrier for electrons subtracts, is unchecked, as are the density, the permittivity and the bonds.", "properties": {}}, "caveats": ["The barriers rest on the dipoles of the film's faces, which the potential and the assumed amount of hydrogen set, and the standard errors leave that out. The potential feels no long-range field, and nothing keeps a film unpolarised. So a stack's barriers are for the film's middle, between faces whose own can differ by 2 eV. An insulator that is grown on a sheet may meet it quite differently, and its screening of the sheet's gap isn't included.", "A stack has a gap if r²SCAN gives it over 0.3 eV at its one k-point. The others are averaged in, and the mean is unsound if they are the majority.", "By our own rule, a cell is partly crystallised if its cations' strongest Bragg peak is over half a perfect crystal's. Glassy ones have 0.15 to 0.4 of it, and some lie between.", "The hybrid's gaps of these glasses can miss those of real films by about 2 eV either way. Silica's is 9.9 eV against a measured 8.9 (Afanas'ev and Stesmans, 2000).", "The quick quench leaves defects in some films, such as molecules of water, or silicon with under four anions."], "against_photoemission": "This very pair wasn't compared. In the check's SiO₂ on monolayer WS₂, the barrier for holes is 0.97 eV above one group's measured value. In the check's SiO₂ on multilayer WS₂, the insulator's conduction edge over the channel's valence edge is 0.59 eV above one group's measured value, and the barrier for holes is 0.85 eV above one group's measured value. This design may miss by another amount.", "this_stack": {"electron_barrier_ev": 0.323, "hole_barrier_ev": 5.804, "r2scan_gap_at_one_k_point_ev": 1.547}, "mean_of_all_stacks": {"electron_barrier_ev": 1.771, "hole_barrier_ev": 4.358, "percent_with_a_gap": 93.75}, "partly_crystallised": false, "strongest_bragg_peak_of_the_cations": 0.194, "closest_pair_across_without_hydrogen": {"atoms": "S–O", "angstrom": 2.91}, "hydrogens_on_no_anion": 0, "oxygens_with_two_or_more_hydrogens": 0, "silicons_with_under_four_anions": 0, "quench_ps": 13.8, "structure_from_learned_potential": {"lattice_angstrom": [[10.97, 0.0, 0.0], [-5.485, 9.5, 0.0], [0.0, 0.0, 28.599]], "sites_fractional": [["W", 0.1797, 0.6758, 0.0574], ["S", 0.8466, 0.3429, 0.0027], ["S", 0.8467, 0.3429, 0.1121], ["W", 0.3464, 0.0094, 0.0576], ["S", 0.0132, 0.6769, 0.0031], ["S", 0.013, 0.6756, 0.1122], ["W", 0.1804, 0.1768, 0.0574], ["S", 0.8476, 0.8437, 0.0043], ["S", 0.8464, 0.8434, 0.112], ["W", 0.3468, 0.5102, 0.0567], ["S", 0.0137, 0.1765, 0.0028], ["S", 0.014, 0.1776, 0.1118], ["W", 0.513, 0.8433, 0.0571], ["S", 0.1792, 0.5093, 0.0025], ["S", 0.1805, 0.5087, 0.1118], ["W", 0.5139, 0.3436, 0.0569], ["S", 0.1798, 0.0093, 0.0032], ["S", 0.1806, 0.0118, 0.1124], ["W", 0.6791, 0.6757, 0.0575], ["S", 0.3464, 0.3428, 0.0023], ["S", 0.3485, 0.3453, 0.111], ["W", 0.8466, 0.0112, 0.0576], ["S", 0.5141, 0.6769, 0.0023], ["S", 0.512, 0.6764, 0.1113], ["W", 0.6796, 0.1763, 0.0574], ["S", 0.3457, 0.8428, 0.0027], ["S", 0.3463, 0.8425, 0.1121], ["W", 0.8465, 0.5094, 0.0573], ["S", 0.5127, 0.1758, 0.0028], ["S", 0.5132, 0.1777, 0.1119], ["W", 0.0148, 0.8433, 0.058], ["S", 0.6805, 0.5107, 0.0025], ["S", 0.6795, 0.5094, 0.1117], ["W", 0.013, 0.3429, 0.0573], ["S", 0.6803, 0.0102, 0.0027], ["S", 0.6793, 0.0099, 0.112], ["O", 0.5984, 0.8085, 0.499], ["Si", 0.961, 0.8452, 0.7652], ["Ga", 0.2145, 0.3512, 0.2416], ["O", 0.1384, 0.7774, 0.6596], ["O", 0.3909, 0.8968, 0.6258], ["O", 0.217, 0.399, 0.6074], ["O", 0.3394, 0.4461, 0.7847], ["O", 0.5232, 0.9364, 0.4349], ["O", 0.9485, 0.2316, 0.5941], ["O", 0.668, 0.4098, 0.696], ["Si", 0.3071, 0.3398, 0.4118], ["O", 0.8914, 0.0148, 0.8404], ["Si", 0.649, 0.2256, 0.4982], ["O", 0.7219, 0.1679, 0.3921], ["O", 0.8031, 0.2843, 0.4766], ["Si", 0.9627, 0.9299, 0.8628], ["Si", 0.44, 0.2206, 0.4195], ["O", 0.2657, 0.8653, 0.3299], ["O", 0.7716, 0.6823, 0.6437], ["Si", 0.7141, 0.3543, 0.7476], ["Si", 0.5439, 0.3948, 0.5539], ["Si", 0.0626, 0.0086, 0.6128], ["O", 0.1494, 0.4707, 0.2298], ["O", 0.4711, 0.3773, 0.4026], ["Si", 0.8556, 0.2735, 0.4245], ["O", 0.5681, 0.5495, 0.5372], ["O", 0.5639, 0.9622, 0.6962], ["Si", 0.1237, 0.1587, 0.3298], ["O", 0.8564, 0.8039, 0.8976], ["Si", 0.5502, 0.5567, 0.2592], ["Si", 0.6877, 0.0807, 0.7282], ["Ga", 0.726, 0.6056, 0.6987], ["O", 0.9525, 0.1962, 0.4286], ["O", 0.3756, 0.8298, 0.5127], ["O", 0.1163, 0.3113, 0.5178], ["O", 0.7478, 0.944, 0.4063], ["Si", 0.5321, 0.913, 0.4902], ["Si", 0.6552, 0.3352, 0.6418], ["O", 0.1596, 0.9527, 0.4961], ["Si", 0.8831, 0.0607, 0.7867], ["O", 0.4081, 0.1103, 0.3784], ["O", 0.8789, 0.4207, 0.7434], ["Si", 0.2475, 0.7451, 0.6318], ["Si", 0.9162, 0.0355, 0.4108], ["O", 0.6598, 0.5076, 0.2797], ["Si", 0.3382, 0.7021, 0.5483], ["O", 0.3906, 0.6664, 0.7529], ["Si", 0.2274, 0.4683, 0.6589], ["Si", 0.1987, 0.6949, 0.3373], ["O", 0.9844, 0.054, 0.36], ["O", 0.3164, 0.6538, 0.3244], ["O", 0.9952, 0.2221, 0.7793], ["O", 0.6301, 0.6576, 0.8405], ["O", 0.8246, 0.1622, 0.6962], ["O", 0.1742, 0.0372, 0.6535], ["O", 0.3106, 0.566, 0.5192], ["O", 0.1656, 0.6659, 0.3933], ["Ga", 0.6706, 0.5762, 0.7951], ["Ga", 0.4984, 0.7643, 0.3166], ["O", 0.347, 0.4574, 0.6887], ["O", 0.5563, 0.1667, 0.6452], ["Si", 0.6369, 0.9951, 0.392], ["Ga", 0.0163, 0.4736, 0.2623], ["O", 0.9912, 0.847, 0.8204], ["Si", 0.0989, 0.2765, 0.5738], ["O", 0.0005, 0.7033, 0.4505], ["Si", 0.4695, 0.0103, 0.6672], ["O", 0.2046, 0.0694, 0.3216], ["O", 0.1968, 0.2379, 0.192], ["Ga", 0.0176, 0.3793, 0.7519], ["Si", 0.0416, 0.5857, 0.4305], ["Si", 0.1868, 0.9245, 0.6878], ["O", 0.9117, 0.9565, 0.7531], ["O", 0.1348, 0.5193, 0.7908], ["O", 0.629, 0.1855, 0.7447], ["O", 0.9087, 0.9701, 0.6344], ["O", 0.2679, 0.4368, 0.4417], ["O", 0.6043, 0.0675, 0.5163], ["O", 0.0921, 0.2172, 0.2842], ["O", 0.5782, 0.4001, 0.6101], ["O", 0.0587, 0.6062, 0.3071], ["O", 0.9997, 0.8534, 0.5884], ["O", 0.9615, 0.945, 0.4451], ["Si", 0.4153, 0.5373, 0.7375], ["Si", 0.591, 0.7095, 0.5438], ["O", 0.7226, 0.0208, 0.7746], ["O", 0.5692, 0.9336, 0.3423], ["O", 0.2059, 0.6811, 0.5794], ["O", 0.1234, 0.135, 0.5726], ["O", 0.6579, 0.4088, 0.7897], ["O", 0.1036, 0.0351, 0.8919], ["Ga", 0.2417, 0.1342, 0.5112], ["O", 0.4747, 0.7186, 0.5778], ["O", 0.5787, 0.5909, 0.2028], ["O", 0.2191, 0.2909, 0.3653], ["O", 0.9248, 0.4358, 0.4059], ["O", 0.535, 0.2097, 0.4585], ["Si", 0.8422, 0.8129, 0.6092], ["O", 0.8126, 0.3766, 0.6296], ["O", 0.8352, 0.3713, 0.2491], ["O", 0.3859, 0.2757, 0.5401], ["Si", 0.2564, 0.9889, 0.3563], ["O", 0.6497, 0.342, 0.5332], ["O", 0.3917, 0.4379, 0.2665], ["O", 0.7434, 0.7989, 0.5669], ["O", 0.2733, 0.6321, 0.6591], ["Ga", 0.9009, 0.2819, 0.6484], ["O", 0.3495, 0.002, 0.7021], ["O", 0.0959, 0.8827, 0.7343], ["O", 0.0927, 0.5236, 0.4738], ["O", 0.1558, 0.9252, 0.4013], ["O", 0.0732, 0.3857, 0.6847], ["O", 0.581, 0.5842, 0.737], ["O", 0.2853, 0.199, 0.4452], ["O", 0.836, 0.6831, 0.7527], ["O", 0.598, 0.7081, 0.2854], ["Si", 0.1889, 0.456, 0.4863], ["Si", 0.0666, 0.8774, 0.449], ["Si", 0.296, 0.5707, 0.7992], ["O", 0.3552, 0.6392, 0.8497], ["H", 0.7777, 0.401, 0.2656], ["H", 0.7361, 0.5799, 0.2974], ["H", 0.135, 0.1436, 0.2028], ["H", 0.6626, 0.6775, 0.1953], ["H", 0.4512, 0.6587, 0.8541], ["H", 0.156, 0.1301, 0.8806], ["H", 0.7019, 0.6981, 0.865], ["H", 0.8538, 0.8255, 0.9304]]}, "structure_after_r2scan": {"lattice_angstrom": [[10.97, 0.0, 0.0], [-5.485, 9.5, 0.0], [0.0, 0.0, 28.599]], "sites_fractional": [["W", 0.2204, 0.714, 0.057], ["S", 0.8871, 0.3811, 0.0021], ["S", 0.8876, 0.3808, 0.1119], ["W", 0.3871, 0.0477, 0.0572], ["S", 0.0539, 0.7144, 0.0022], ["S", 0.0541, 0.7138, 0.1121], ["W", 0.2205, 0.2145, 0.0572], ["S", 0.8874, 0.8809, 0.0031], ["S", 0.8869, 0.8812, 0.1119], ["W", 0.3872, 0.5476, 0.0567], ["S", 0.054, 0.2143, 0.002], ["S", 0.0537, 0.2146, 0.1118], ["W", 0.5538, 0.8811, 0.0569], ["S", 0.2203, 0.5477, 0.002], ["S", 0.2207, 0.5472, 0.1118], ["W", 0.5533, 0.3808, 0.0569], ["S", 0.2207, 0.0475, 0.0025], ["S", 0.2206, 0.048, 0.1121], ["W", 0.7195, 0.7137, 0.0572], ["S", 0.3867, 0.3806, 0.0019], ["S", 0.3873, 0.3816, 0.1116], ["W", 0.8869, 0.0485, 0.057], ["S", 0.554, 0.7145, 0.0019], ["S", 0.553, 0.7144, 0.1118], ["W", 0.7205, 0.2145, 0.057], ["S", 0.3869, 0.881, 0.0022], ["S", 0.3872, 0.8807, 0.1119], ["W", 0.8875, 0.5475, 0.0571], ["S", 0.5535, 0.214, 0.0022], ["S", 0.5538, 0.2147, 0.112], ["W", 0.0546, 0.8808, 0.0573], ["S", 0.7205, 0.5475, 0.0022], ["S", 0.7203, 0.547, 0.1118], ["W", 0.0538, 0.3809, 0.0569], ["S", 0.7203, 0.048, 0.002], ["S", 0.7202, 0.0478, 0.1119], ["O", 0.5864, 0.7991, 0.5004], ["Si", 0.948, 0.836, 0.7667], ["Ga", 0.2217, 0.3482, 0.245], ["O", 0.1224, 0.7655, 0.6594], ["O", 0.3754, 0.8849, 0.6259], ["O", 0.2032, 0.3882, 0.6069], ["O", 0.3236, 0.4397, 0.7839], ["O", 0.5108, 0.9255, 0.4354], ["O", 0.9347, 0.2191, 0.5934], ["O", 0.6531, 0.397, 0.6957], ["Si", 0.2943, 0.3282, 0.4113], ["O", 0.8789, 0.0065, 0.841], ["Si", 0.6378, 0.216, 0.4976], ["O", 0.709, 0.1551, 0.3921], ["O", 0.7918, 0.2732, 0.4763], ["Si", 0.9469, 0.9193, 0.8646], ["Si", 0.4294, 0.2107, 0.4184], ["O", 0.2544, 0.8551, 0.3292], ["O", 0.7635, 0.6717, 0.6453], ["Si", 0.6992, 0.3413, 0.7471], ["Si", 0.5312, 0.3837, 0.5536], ["Si", 0.0505, 0.9978, 0.6129], ["O", 0.1582, 0.4671, 0.2295], ["O", 0.4578, 0.3662, 0.4015], ["Si", 0.8433, 0.262, 0.4238], ["O", 0.5532, 0.5378, 0.5374], ["O", 0.5497, 0.9493, 0.6959], ["Si", 0.1083, 0.1465, 0.3289], ["O", 0.83, 0.793, 0.897], ["Si", 0.5463, 0.5412, 0.2667], ["Si", 0.674, 0.0677, 0.728], ["Ga", 0.7152, 0.5935, 0.7001], ["O", 0.9407, 0.1854, 0.4284], ["O", 0.3634, 0.8202, 0.5132], ["O", 0.1048, 0.3005, 0.5173], ["O", 0.7348, 0.932, 0.4077], ["Si", 0.5199, 0.9031, 0.4907], ["Si", 0.6403, 0.3225, 0.6418], ["O", 0.1475, 0.9414, 0.4955], ["Si", 0.87, 0.0512, 0.7875], ["O", 0.3953, 0.0987, 0.378], ["O", 0.8637, 0.4084, 0.7412], ["Si", 0.2314, 0.7336, 0.6316], ["Si", 0.9036, 0.0243, 0.4101], ["O", 0.6565, 0.4892, 0.2847], ["Si", 0.3237, 0.691, 0.5484], ["O", 0.3822, 0.6605, 0.7505], ["Si", 0.2127, 0.4566, 0.6585], ["Si", 0.1896, 0.6847, 0.3357], ["O", 0.9671, 0.0408, 0.3586], ["O", 0.3096, 0.6458, 0.3247], ["O", 0.979, 0.2131, 0.7789], ["O", 0.6134, 0.6498, 0.8389], ["O", 0.8091, 0.1472, 0.6952], ["O", 0.1629, 0.0259, 0.6532], ["O", 0.2961, 0.5556, 0.5189], ["O", 0.1516, 0.6534, 0.3916], ["Ga", 0.657, 0.5648, 0.7961], ["Ga", 0.4921, 0.7496, 0.3173], ["O", 0.334, 0.448, 0.688], ["O", 0.5389, 0.1541, 0.6456], ["Si", 0.6241, 0.9823, 0.3922], ["Ga", 0.0218, 0.4833, 0.2536], ["O", 0.9776, 0.8381, 0.8217], ["Si", 0.0856, 0.265, 0.5732], ["O", 0.9879, 0.6917, 0.4495], ["Si", 0.4545, 0.9976, 0.6676], ["O", 0.1899, 0.0576, 0.3215], ["O", 0.2458, 0.2499, 0.1987], ["Ga", 0.0037, 0.3699, 0.7512], ["Si", 0.0287, 0.5744, 0.4289], ["Si", 0.172, 0.912, 0.6883], ["O", 0.8992, 0.9472, 0.7539], ["O", 0.1234, 0.5168, 0.7866], ["O", 0.6154, 0.1728, 0.7442], ["O", 0.8973, 0.9591, 0.6352], ["O", 0.2597, 0.4278, 0.4418], ["O", 0.5912, 0.0582, 0.5165], ["O", 0.0823, 0.2101, 0.2836], ["O", 0.565, 0.3884, 0.6098], ["O", 0.0525, 0.5959, 0.3044], ["O", 0.9868, 0.843, 0.5882], ["O", 0.9512, 0.9353, 0.4443], ["Si", 0.4031, 0.528, 0.7368], ["Si", 0.5766, 0.698, 0.5448], ["O", 0.709, 0.0094, 0.7746], ["O", 0.5566, 0.9195, 0.3429], ["O", 0.191, 0.6704, 0.5791], ["O", 0.1112, 0.1244, 0.5729], ["O", 0.645, 0.3981, 0.7889], ["O", 0.0908, 0.0173, 0.8923], ["Ga", 0.2303, 0.1229, 0.5102], ["O", 0.4587, 0.7055, 0.5783], ["O", 0.5644, 0.5652, 0.2102], ["O", 0.1992, 0.2739, 0.3668], ["O", 0.9099, 0.4239, 0.4051], ["O", 0.5252, 0.2011, 0.4575], ["Si", 0.8303, 0.8013, 0.6103], ["O", 0.7968, 0.3615, 0.6293], ["O", 0.8522, 0.4176, 0.2296], ["O", 0.3736, 0.2628, 0.5399], ["Si", 0.2439, 0.9779, 0.3554], ["O", 0.6381, 0.3328, 0.5325], ["O", 0.386, 0.4371, 0.2795], ["O", 0.7273, 0.785, 0.5691], ["O", 0.2562, 0.6197, 0.6587], ["Ga", 0.8863, 0.2679, 0.6479], ["O", 0.3343, 0.9866, 0.703], ["O", 0.0798, 0.8708, 0.7344], ["O", 0.0801, 0.5114, 0.4722], ["O", 0.1444, 0.9138, 0.4008], ["O", 0.0586, 0.3718, 0.684], ["O", 0.5671, 0.5691, 0.737], ["O", 0.2752, 0.189, 0.4453], ["O", 0.8226, 0.6733, 0.7541], ["O", 0.6021, 0.6949, 0.2932], ["Si", 0.1765, 0.4449, 0.4855], ["Si", 0.0547, 0.8661, 0.4481], ["Si", 0.2838, 0.5676, 0.7969], ["O", 0.338, 0.6394, 0.847], ["H", 0.7896, 0.4352, 0.2486], ["H", 0.7316, 0.5555, 0.3042], ["H", 0.1752, 0.1523, 0.2019], ["H", 0.6527, 0.5821, 0.1975], ["H", 0.4337, 0.6625, 0.854], ["H", 0.1092, 0.1037, 0.9067], ["H", 0.6799, 0.6878, 0.8651], ["H", 0.8394, 0.8072, 0.9307]]}, "definitions": "The barrier for holes is the channel's valence edge less the insulator's, and that for electrons is the insulator's conduction edge less the channel's. By our own rule, the glass's valence edge passes over one filled level for every 20 anions, which in oxides usually puts it 0.2 to 0.7 eV under the highest, and with nitrogen can put it further. Its conduction edge passes over up to as many empty levels that are spread over fewer than ten atoms.", "run_times": ["r²SCAN and HSE06 on the channel in our DFT code, 2 runs (3 to 12 atoms): 22 to 28 s each on 16 vCPUs (AMD EPYC, Intel Xeon).", "melt, quench and vibrations of the glass with PET-MAD, 6 runs (116 atoms): 928 to 2,333 s each on 4 vCPUs (AMD EPYC, Intel Xeon).", "r²SCAN relaxation of the glass in our DFT code, 6 runs (116 atoms): 116 to 770 s each on 16 vCPUs (AMD EPYC, Intel Xeon).", "levels of the glass in our DFT code, once with HSE06 and twice with dielectric-dependent PBE0, 6 runs (116 atoms): 387 to 1,150 s each on 16 vCPUs (AMD EPYC, Intel Xeon).", "melt and quench of the film with PET-MAD, 16 runs (128 atoms): 1,965 to 2,548 s each on 4 vCPUs (AMD EPYC).", "relaxation of the sheet on the film with PET-MAD and D3, 16 runs (164 atoms): 379 to 715 s each on 4 vCPUs (AMD EPYC).", "r²SCAN+rVV10 relaxation of the stack in our DFT code, 16 runs (164 atoms): 47 to 336 s each on 16 vCPUs (AMD EPYC, Intel Xeon)."]}